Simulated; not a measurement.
{"formula": "In(NH3)2F3", "space_group": "C2/m", "property": "spin–orbit splittings at the band edges", "method": {"name": "r²SCAN with spin–orbit coupling", "program": "dft", "known_error": "In our tests on 11 semiconductors with no atom heavier than tellurium, r²SCAN's split-off energies were typically 5% under the measured ones (in Carrier and Wei, arXiv:cond-mat/0403409), while its gaps are usually too narrow, and its spin splittings have had only one test against measurement (Sakano et al., arXiv:1205.3005)."}, "notes": ["The bands, and so the gap, were made self-consistent with spin–orbit coupling, with no atom moved.", "The crystal has an inversion, which with time reversal keeps every level twofold, so no band's spins are split.", "Coordinates of k are in the reciprocal axes of the conventional cell.", "The remaining notes are on the crystal's structure and ground state.", "The gap in r²SCAN+rVV10 is typically 20 to 30% too narrow, by our tests."], "values": {"r²SCAN_gap_without_the_coupling_eV": 5.04, "r²SCAN_gap_with_the_coupling_eV": 5.03, "valence_top_at": "near k = (0.01, 0.38, 0.49)", "conduction_bottom_at": "Γ", "valence_spin_splitting_meV": 0, "valence_spin_splitting_coefficient_α_eV_Å": 0, "conduction_spin_splitting_meV": 0, "conduction_spin_splitting_coefficient_α_eV_Å": 0}, "structure": {"cell": {"a": 9.814, "b": 4.257, "c": 6.966, "beta": 130.63}, "sites": [["In", "2a", 0, 0, 0], ["N", "4i", 0.2928, 0, 0.3019], ["H", "4i", 0.3333, 0, 0.4784], ["H", "8j", 0.1506, 0.3059, 0.7098], ["F", "2b", 0, 0.5, 0], ["F", "4i", 0.0315, 0, 0.7329]], "relaxed_in": "r²SCAN+rVV10", "starting_structure": "a calculated one, made by putting other elements into a structure from the Materials Project or the Crystallography Open Database and relaxing it with the learned potential PET-OMat"}, "ground_state": {"method": "r²SCAN+rVV10", "program": "dft", "energy_above_hull_meV_per_atom": 0, "magnetic_order": "none"}, "notes_on_the_results": {"notes": ["Without the coupling, neither edge is a threefold level that lies clear of the other bands, so no split-off energy is given."]}, "run_times": {"this_property": ["r²SCAN single point, 2 runs (12 atoms): 4 s (96 k-points) and 7 s (360 k-points) on 4 vCPUs.", "r²SCAN single point with band energies (12 atoms, 96 k-points, bands at 172 k-points): 6 s on 16 vCPUs (Intel Xeon).", "r²SCAN single point with band energies, 2 runs (12 atoms, 96 k-points): 3 s (bands at 8 k-points) and 5 s (bands at 35 k-points) on 4 vCPUs.", "r²SCAN+SOC single point with band energies (12 atoms, 96 k-points, with a search for the band edges over many further k-points): 4 s on 16 vCPUs (AMD EPYC).", "Together these used 3.9 vCPU-minutes."]}}